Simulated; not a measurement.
{"formula": "Dy4B6O15", "space_group": "C2/c", "property": "electric field gradients and quadrupole couplings", "method": {"name": "r²SCAN", "program": "our DFT code", "known_error": "In our tests on 74 crystals, 83 quadrupole couplings of various elements lay typically 10% from the measured ones, and within 25% four times in five, though small ones can be far off."}, "notes": ["The gradients are for atoms at rest. Vzz is the tensor's principal value of largest size. A coupling is the size of eQVzz/h, for the isotope's tabulated quadrupole moment Q (Stone, IAEA, INDC(NDS)-0833, 2021). A site's number counts its element's sites in the structure's order.", "Any hyperfine field from the 4f moments of Dy is left out.", "The remaining notes are on the crystal's structure and ground state.", "The measured crystal that matches it was made under high pressure, and may be only metastable at normal pressure.", "Dy is calculated as trivalent, with its 4f electrons held in the core, so their moment and levels are left out. Its PAW file is pslibrary's, regenerated with an added f projector that was set by agreement with VASP.", "The gap in r²SCAN is usually too narrow, but the 4f levels that are left out, above all Pr's and Tb's, can really lie inside a wide gap, and make the real one narrower still."], "caution": "Some of these results are doubtful; see the notes after them.", "structure": {"cell": {"a": 11.663, "b": 4.363, "c": 18.766, "beta": 96.63}, "sites": [["Dy", "8f", 0.1335, 0.203, 0.0991], ["Dy", "8f", 0.137, 0.2127, 0.3039], ["B", "8f", 0.0676, 0.2712, 0.6945], ["B", "8f", 0.0968, 0.2948, 0.9126], ["B", "8f", 0.1693, 0.1906, 0.4745], ["O", "4e", 0, 0.8678, 0.25], ["O", "8f", 0.0139, 0.1757, 0.6213], ["O", "8f", 0.0647, 0.4025, 0.197], ["O", "8f", 0.0846, 0.3729, 0.4302], ["O", "8f", 0.1282, 0.121, 0.9788], ["O", "8f", 0.1809, 0.1319, 0.7037], ["O", "8f", 0.1797, 0.2623, 0.8611], ["O", "8f", 0.2095, 0.2957, 0.5496]], "relaxed_in": "r²SCAN", "starting_structure": "a measured one from the Crystallography Open Database"}, "values": {"sites": {"Dy1": {"Vzz_1e21_V_per_m2": null}, "Dy2": {"Vzz_1e21_V_per_m2": null}, "B1": {"Vzz_1e21_V_per_m2": -0.73, "asymmetry": 0.62, "Vzz_axis": "at 35° to its shortest bond (to O)", "isotope": "11B", "quadrupole_coupling_size_MHz": 0.716, "highest_NQR_line_MHz": 0.38}, "B2": {"Vzz_1e21_V_per_m2": -0.33, "asymmetry": 0.74, "Vzz_axis": "towards a neighbouring O", "isotope": "11B", "quadrupole_coupling_size_MHz": 0.323, "highest_NQR_line_MHz": 0.175}, "B3": {"Vzz_1e21_V_per_m2": 0.48, "asymmetry": 0.79, "Vzz_axis": "at 82° to its shortest bond (to O)", "isotope": "11B", "quadrupole_coupling_size_MHz": 0.473, "highest_NQR_line_MHz": 0.26}, "O1": {"Vzz_1e21_V_per_m2": 8.53, "asymmetry": 0.37, "isotope": "17O", "quadrupole_coupling_size_MHz": 5.28, "highest_NQR_line_MHz": 1.54}, "O2": {"Vzz_1e21_V_per_m2": 7.95, "asymmetry": 0.56, "isotope": "17O", "quadrupole_coupling_size_MHz": 4.92, "highest_NQR_line_MHz": 1.4}, "O3": {"Vzz_1e21_V_per_m2": 5.0, "asymmetry": 0.22, "isotope": "17O", "quadrupole_coupling_size_MHz": 3.09, "highest_NQR_line_MHz": 0.919}, "O4": {"Vzz_1e21_V_per_m2": 8.35, "asymmetry": 0.38, "isotope": "17O", "quadrupole_coupling_size_MHz": 5.17, "highest_NQR_line_MHz": 1.51}, "O5": {"Vzz_1e21_V_per_m2": 8.36, "asymmetry": 0.96, "isotope": "17O", "quadrupole_coupling_size_MHz": 5.17, "highest_NQR_line_MHz": 1.38}, "O6": {"Vzz_1e21_V_per_m2": 5.16, "asymmetry": 0.3, "isotope": "17O", "quadrupole_coupling_size_MHz": 3.19, "highest_NQR_line_MHz": 0.942}, "O7": {"Vzz_1e21_V_per_m2": 5.46, "asymmetry": 0.31, "isotope": "17O", "quadrupole_coupling_size_MHz": 3.38, "highest_NQR_line_MHz": 0.995}, "O8": {"Vzz_1e21_V_per_m2": -6.58, "asymmetry": 0.55, "isotope": "17O", "quadrupole_coupling_size_MHz": 4.07, "highest_NQR_line_MHz": 1.16}}}, "ground_state": {"method": "r²SCAN", "program": "our DFT code", "energy_above_hull_meV_per_atom": 30, "magnetic_order_without_4f_moments": "none"}, "notes_on_the_results": {"notes": ["In 10²¹ V/m², Vzz comes out as +21.7 (asymmetry 0.43) at Dy1 and +11.4 (asymmetry 0.98) at Dy2. That isn't given as a value, since the 4f electrons are frozen as a round shell, which leaves out their own gradient.", "By Löwdin's projections, B1's p orbital along the axis of Vzz holds 0.63 electrons, and the two across it 0.60 each on average; B2's p orbital along the axis of Vzz holds 0.60 electrons, and the two across it 0.60 each on average; B3's p orbital along the axis of Vzz holds 0.58 electrons, and the two across it 0.60 each on average. These counts move charge from anions to cations, so they compare only between sites with like neighbours, and to about 0.03 electron. In our tests an imbalance of under 0.2 electron followed the gradient poorly.", "Where the asymmetry is near 1, Vzz's sign and axis say little."]}, "run_times": {"this_property": ["Our DFT code, r²SCAN single point with electric field gradients (50 atoms, 96 k-points): 17 s on 16 vCPUs (AMD EPYC).", "Our DFT code, r²SCAN single point (50 atoms, 96 k-points): 37 s on 16 vCPUs (AMD EPYC).", "Together these used 14 vCPU-minutes."]}}